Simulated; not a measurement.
{"formula": "LaSnSbO6", "space_group": "P312", "property": "phonon spectrum", "method": {"name": "harmonic phonons by finite displacements in r²SCAN", "program": "The DFT code for the forces and phonopy 4.13 for the interpolation, with our own scripts for the force constants and sums", "known_error": "In our tests of r²SCAN on insulators without moments, the highest optical frequency at Γ, without any longitudinal shift, was typically 1.3% from the measured one (91 crystals) and the entropy at 298 K 1.2% (62), with nine in ten within about 6 and 4%, but one soft polar mode was 30% too low."}, "notes": ["The force constants are from frozen waves at 4 distinct wavevectors, on a superlattice that is at least 10 Å across.", "The LO–TO splitting is from Born charges and ε∞ found by perturbation theory with r²SCAN.", "The optical frequencies at Γ are without the shift of the longitudinal modes.", "The sums over the modes are given whether or not the crystal survives to each temperature, and leave out anharmonicity and thermal expansion.", "An instability between the calculated wavevectors could be missed, as could a weak one to a uniform strain.", "The Debye temperature is that of a Debye spectrum with the same mean frequency, and can lie far from the usual one, which rests on the sound waves.", "The dispersion's lines are in the reciprocal axes of the conventional cell, and run from Γ up to the wave that doubles the primitive cell. A point with * is interpolated, which is least sure for the lowest branches, and can make a real mode imaginary. At ζ = 0 the longitudinal modes have their shift for that direction.", "The values leave out spin–orbit coupling.", "The remaining notes are on the crystal's structure and ground state.", "The gap in r²SCAN is typically 20 to 30% too narrow, by our tests."], "structure": {"cell": {"a": 5.343, "c": 5.206}, "sites": [["La", "1a", 0, 0, 0], ["Sn", "1d", "1/3", "2/3", 0.5], ["Sb", "1f", "2/3", "1/3", 0.5], ["O", "6l", 0.3731, 0.0105, 0.2858]], "relaxed_in": "r²SCAN", "starting_structure": "a calculated one, made by putting other elements into a structure from the Materials Project or the Crystallography Open Database and relaxing it with the learned potential PET-OMat"}, "values": {"has_imaginary_modes": false, "highest_frequency_cm-1": 683, "optical_frequencies_at_gamma_cm-1": [123, 123, 128, 140, 216, 216, 272, 284, 284, 306, 306, 328, 448, 448, 489, 489, 493, 519, 519, 573, 618, 627, 627, 671], "highest_longitudinal_frequency_at_gamma_cm-1": 682, "frequencies_at_zone_boundary_cm-1": {"L": [36, 82, 101, 119, 125, 148, 184, 208, 208, 236, 257, 268, 274, 328, 369, 453, 477, 493, 504, 524, 554, 559, 572, 594, 633, 669, 670], "M": [70, 74, 103, 110, 122, 137, 195, 207, 216, 250, 256, 278, 280, 321, 355, 467, 468, 486, 491, 541, 557, 561, 577, 616, 637, 659, 673], "A": [81, 81, 98, 98, 117, 147, 179, 188, 188, 289, 289, 294, 302, 314, 314, 445, 445, 505, 505, 519, 519, 564, 615, 619, 619, 668, 683]}, "dispersion_cm-1": {"(ζ, 0, 0)": {"ζ = 0": [0, 0, 0, 123, 128, 140, 149, 216, 217, 272, 284, 302, 306, 327, 328, 448, 462, 489, 493, 511, 519, 573, 618, 618, 627, 671, 681], "ζ = 1/4*": [42, 64, 101, 107, 126, 137, 146, 210, 220, 261, 283, 283, 305, 314, 343, 458, 465, 488, 495, 522, 527, 571, 601, 622, 629, 665, 678], "ζ = 1/2": [70, 74, 103, 110, 122, 137, 195, 207, 216, 250, 256, 278, 280, 321, 355, 467, 468, 486, 491, 541, 557, 561, 577, 616, 637, 659, 673]}, "(ζ, ζ, 0)": {"ζ = 0": [0, 0, 0, 123, 128, 140, 149, 216, 217, 272, 284, 302, 306, 327, 328, 448, 462, 489, 493, 511, 519, 573, 618, 618, 627, 671, 681], "ζ = 1/3*": [83, 85, 111, 114, 115, 125, 198, 203, 207, 261, 261, 277, 292, 293, 362, 453, 473, 484, 512, 537, 550, 567, 578, 610, 640, 655, 673], "ζ = 1/2": [70, 74, 103, 110, 122, 137, 195, 207, 216, 250, 256, 278, 280, 321, 355, 467, 468, 486, 491, 541, 557, 561, 577, 616, 637, 659, 673]}, "(0, 0, ζ)": {"ζ = 0": [0, 0, 0, 123, 123, 138, 178, 216, 216, 279, 284, 284, 306, 306, 328, 448, 448, 489, 489, 519, 519, 559, 618, 627, 627, 671, 682], "ζ = 1/4*": [48, 49, 77, 114, 116, 143, 183, 199, 206, 280, 281, 294, 305, 314, 320, 443, 452, 490, 502, 519, 520, 561, 617, 622, 625, 669, 683], "ζ = 1/2": [81, 81, 98, 98, 117, 147, 179, 188, 188, 289, 289, 294, 302, 314, 314, 445, 445, 505, 505, 519, 519, 564, 615, 619, 619, 668, 683]}}, "density_of_states": {"bin_width_cm-1": 40, "percent_of_modes": [0, 5, 10, 8, 4, 6, 9, 9, 3, 1, 0, 7, 9, 7, 6, 8, 7, 0]}, "mean_frequency_cm-1": 358, "mean_frequency_by_element_cm-1": {"La": 119, "Sn": 214, "Sb": 241, "O": 442}, "debye_temperature_of_the_mean_frequency_K": 688, "widest_gap_cm-1": 64, "branch_groups": [{"branches": 9, "range_cm-1": [0, 223], "kinetic_energy_percent": {"La": 32, "O": 29, "Sn": 21, "Sb": 18}}, {"branches": 6, "range_cm-1": [230, 379], "kinetic_energy_percent": {"O": 69, "Sb": 16, "Sn": 13}}, {"branches": 12, "range_cm-1": [443, 683], "kinetic_energy_percent": {"O": 94}}], "zero_point_energy_meV_per_atom": 66.7, "vibrational_free_energy_meV_per_atom": {"50 K": 66, "100 K": 65, "200 K": 55, "298 K": 38, "600 K": -50, "1000 K": -221}, "vibrational_entropy_J_per_K_mol_atoms": {"50 K": 1.6, "100 K": 5.4, "200 K": 13.2, "298 K": 20.0, "600 K": 34.9, "1000 K": 47.0}, "isochoric_heat_capacity_J_per_K_mol_atoms": {"50 K": 3.3, "100 K": 7.9, "200 K": 14.9, "298 K": 18.9, "600 K": 23.1, "1000 K": 24.2}, "isochoric_specific_heat_at_298_K_J_per_g_K": 0.359, "mean_on_site_force_constant_N_per_m": {"La": 147, "Sn": 446, "Sb": 594, "O": 211}, "rms_displacement_along_one_axis_at_298_K_Å": {"La": 0.078, "Sn": 0.066, "Sb": 0.063, "O": 0.086}, "rms_displacement_along_one_axis_at_0_K_Å": {"La": 0.035, "Sn": 0.031, "Sb": 0.03, "O": 0.056}, "rms_displacement_by_axis_at_298_K_Å": {"La": {"c": 0.066, "perpendicular to c": 0.083}, "Sn": {"c": 0.076, "perpendicular to c": 0.06}, "Sb": {"c": 0.071, "perpendicular to c": 0.058}, "O": {"c": 0.089, "perpendicular to c": 0.084}}}, "ground_state": {"method": "r²SCAN", "program": "dft", "energy_above_hull_meV_per_atom": 0, "magnetic_order": "none"}, "notes_on_the_results": {"notes": ["The zone's boundary is listed only where a wave doubles the cell. The softest mode there has 55% of its kinetic energy on La, 18% on Sn, 15% on Sb and 12% on O, and moves the atoms mostly perpendicular to c. La moves furthest."]}, "run_times": {"this_property": ["r²SCAN single point, 47 runs: from 9 s (9 atoms, 96 k-points) to 29 s (18 atoms, 48 k-points) on 4 vCPUs, summing to 17 min.", "r²SCAN DFPT permittivity and Born charges with their ground state (9 atoms, 81 k-points, further k-points of its own for the field's response): 31 s on 4 vCPUs (Intel Xeon Platinum 8259CL).", "phonopy, phonon spectrum and thermal properties from given force constants (9 atoms): 3 s on 4 vCPUs (Intel Xeon).", "phonopy, phonon density of states from given force constants (9 atoms): 2 s on 4 vCPUs (Intel Xeon).", "phonopy, phonon dispersion from given force constants (9 atoms): 1 s on 4 vCPUs (Intel Xeon).", "Together these used 70 vCPU-minutes."]}}